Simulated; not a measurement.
{"formula": "CuRh3O6", "space_group": "Cmmm", "property": "a calculation that gave no result", "of": {"calculation": "magnetocrystalline anisotropy", "settings": {"functional": "r2SCAN", "self-consistent": false}}, "method": {"name": "magnetocrystalline anisotropy, for the crystal as relaxed in r²SCAN+U (U = 3 eV on Cu)", "program": "dft"}, "notes": ["The remaining notes are on the crystal's structure and ground state.", "r²SCAN+U can choose the wrong magnetic order, or give one to a crystal that really has none."], "caution": "The crystal's structure or ground state is in some doubt; see the notes after the results.", "structure": {"cell": {"a": 7.229, "b": 9.929, "c": 3.031}, "sites": [["Cu", "2a", 0, 0, 0], ["Rh", "2b", 0.5, 0, 0], ["Rh", "4f", 0.25, 0.25, 0.5], ["O", "4j", 0, 0.1409, 0.5], ["O", "8p", 0.1823, 0.3633, 0]], "relaxed_in": "r²SCAN+U (U = 3 eV on Cu)", "starting_structure": "a calculated one from the Open Quantum Materials Database"}, "ground_state": {"method": "r²SCAN+U", "program": "dft", "energy_above_hull_meV_per_atom": 71, "magnetic_order": "antiferromagnetic", "kind_of_order_is_decided_in_this_method": false}, "notes_on_the_results": {"notes": ["The anisotropy is not settled, since the spins' response to spin–orbit coupling comes out unstable. An unstable response may be the method's fault, or the calculated collinear order may be no minimum.", "The remaining notes are on the crystal's structure and ground state.", "The magnetic order is undecided, since the lowest states are too close to rank with confidence.", "The crystal comes out as a metal with its U, which suits insulators: a U favours moments, and an order of charges or orbitals that would open a gap can be missed."]}, "run_times": {"this_calculation": ["r²SCAN single point with force-theorem magnetic anisotropy, stopped by an error, 3 runs (20 atoms, 6×6×6 k-mesh, spin-polarised): 73 s to 3.0 min each on 16 vCPUs (Intel Xeon), summing to 5.4 min."]}}